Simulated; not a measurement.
{"formula": "Y2Fe3Ir", "space_group": "P6_3/mmc", "property": "magnetocrystalline anisotropy and orbital moments", "method": {"name": "r²SCAN with spin–orbit coupling, in the projected form, by second variation, summed by tetrahedra, without the spins' canting", "program": "dft", "known_error": "On 20 ferromagnetic metals in our tests, given their measured structures and orders, it had the measured easy direction for 16 and the anisotropy constant within a factor of two for 10, but another order can reverse its sign. r²SCAN has no unique form for spins that can tilt. On 60 random magnets with small cells, in the DFT code but with smearing, older PAW data and coarser k-meshes, the spin–orbit part in its multicollinear form, which we trust less, differed from the projected form's by a median of 21%, and had the other sign for 6."}, "notes": ["The anisotropy is for 0 K, and includes the dipolar energy. We haven't tested the orbital moments against measurements.", "The remaining notes are on the crystal's structure and ground state.", "r²SCAN puts the magnetic metals Cr, Fe and Co too low in energy beside many of their compounds, so one that has been made can seem unstable, most of all where that element is among its competing phases.", "r²SCAN can give a metal moments that are too large, or that the real one lacks, and can choose the wrong order."], "caution": "Some of these results are doubtful; see the notes after them.", "structure": {"cell": {"a": 5.198, "c": 8.809}, "sites": [["Y", "4f", "1/3", "2/3", 0.0629], ["Fe", "6h", 0.834, 0.668, 0.25], ["Ir", "2a", 0, 0, 0]], "relaxed_in": "r²SCAN", "starting_structure": "a guess, made by putting other elements into a structure that a learned potential had relaxed, and scaling its cell"}, "values": {"anisotropy_constant_MJ_per_m3": 0.34, "anisotropy_energy_meV_per_magnetic_atom": 0.072, "easy_axis": "c", "direction_is_clear_of_the_k_point_error": false, "spin_magnetisation_T": 0.78, "orbital_moments_μB": {"spins along c": {"Y": -0.029, "Fe": 0.051, "Ir": 0.086}, "spins along a": {"Y": -0.009, "Fe": 0.084, "Ir": 0.047}}}, "ground_state": {"method": "r²SCAN", "program": "dft", "energy_above_hull_meV_per_atom": 99, "magnetic_order": "ferromagnetic"}, "notes_on_the_results": {"notes": ["Spin–orbit coupling is added to the collinear state by second variation. In r²SCAN the spin moments within atomic spheres are Y −0.39, Fe 2.83, Ir 0.46 μB. The magnetic atoms are taken to be those of Fe.", "The easy axis comes out as c. Spins at right angles to it, along a, cost 0.072 meV per magnetic atom more, so K = 0.337 MJ/m³, to within about 0.186 from the k-points and how they are summed. K is too near its error, so which direction is easier isn't settled.", "In meV per magnetic atom, the energy along a less that along c is made of +0.206 from spin–orbit coupling in second variation with smearing, −0.080 from removing the smearing and −0.054 from the dipolar fields between the atoms (without a sample's shape). Half the change in each element's spin–orbit energy is Y +0.136, Fe −0.350, Ir +0.340. That splits what two elements cause together equally between them, and would add up to the first part if second order were exact.", "Orbital moments are means over a site's atoms, projected on orthogonalised (Löwdin) atomic orbitals, in second variation, and positive where parallel to the atom's spin.", "The anisotropy field 2|K|/M would be 1.09 T and the hardness 0.84, but no field, magnetic hardness or energy product is given as a value, since K's sign isn't settled.", "The elements' parts nearly cancel, so second variation may be far off a self-consistent result.", "The dipolar part is summed over the spin density of the run without spin–orbit coupling. It leaves out each atom's field on itself, taking an atom to be all the points that lie nearest to it. With touching spheres as the atoms, it would be −0.053 meV per magnetic atom, in place of −0.054.", "In its projected form, r²SCAN sees the spin density only along the direction that is being tested, so a tilt of the spins away from that direction has no exchange field. Symmetry lets the spins cant when they lie along some of these directions. The projected form leaves out the energy of that canting, which can exceed the whole anisotropy, and reverse its sign.", "The finest k-mesh has 6,615 points. The directions' energies are summed on it by tetrahedra, which have no smearing but converge more slowly with the k-mesh. The density, the spin and orbital moments and the elements' shares have a Gaussian smearing of 0.1 eV. The PAW data and the cutoff, of 627 eV, are the defaults of the DFT code."]}, "run_times": {"this_property": ["r²SCAN single point (12 atoms, 245 k-points, spin-polarised): 37 s on 4 vCPUs (Intel Xeon).", "NumPy and SciPy, dipolar sum over the spin density: 9 s on 4 vCPUs (Intel Xeon).", "r²SCAN single point with force-theorem magnetic anisotropy, continued from the converged state, 2 runs (12 atoms, 245 k-points, spin-polarised): 3.1 min (1,960-point k-mesh for the non-self-consistent bands) and 8.6 min (6,615-point k-mesh for the non-self-consistent bands) on 4 vCPUs (Intel Xeon).", "Together these used 50 vCPU-minutes."]}}